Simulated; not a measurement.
{"formula": "FeSeS", "space_group": "P2_1/c", "property": "lattice thermal conductivity", "of": {"temperature_K": 600}, "method": {"name": "the phonons' Boltzmann equation with three-phonon, four-phonon and isotope scattering, and wave-like tunnelling between branches, on forces from r²SCAN", "program": "The DFT code, phono3py 4.13 and FourPhonon 1.3, with our own scripts for the force constants", "known_error": "In our test of r²SCAN near 300 K on 44 crystals that are bonded in three dimensions, it lay typically 13% above single crystals' measured values and 50% above polycrystals', and one in ten was off by a factor of 2."}, "notes": ["Se and S are ordered here on sites with like surroundings, over which a real sample may mix them at random. The conductivity is the ordered model's. Scattering by disorder is left out, so the disordered alloy's may be several times lower, above all where it mixes unlike masses.", "The conductivity is a mean over directions, for the perfect lattice as it is at 0 K, whether or not that survives to this temperature.", "The force constants were fitted to the forces in 118 randomly displaced supercells, with Born charges found by perturbation theory with r²SCAN.", "The strongest bonds set the cubic forces' share, which says little of a loosely held atom.", "The carriers' medians are weighted by the heat that each mode carries, and that of the free path needn't be the product of the other two. These medians follow whichever modes still carry the heat, so more scattering can raise them.", "Branches are counted from the lowest at each wavevector.", "The phonons' mesh has 729 wavevectors, and a listed mode's share of the heat is that of all its equivalent wavevectors together. The modes nearest Γ also stand for the longer waves that the mesh misses, so their shares, and those of the lowest frequencies, depend on the mesh.", "Tunnelling between branches is in the conductivity, and is left out of the shares of the heat and of the medians.", "The grains' walls are taken to scatter every phonon. The values by axis within one grain include tunnelling.", "Wavevectors q are in the reciprocal axes of the conventional cell."], "structure": {"cell": {"a": 5.785, "b": 5.581, "c": 5.777, "beta": 105.93}, "sites": [["Fe", "4e", 0.2378, 0.0094, 0.2445], ["Se", "4e", 0.3505, 0.627, 0.148], ["S", "4e", 0.1416, 0.1267, 0.856]], "relaxed_in": "r²SCAN", "starting_structure": "a calculated one from the Alexandria database"}, "values": {"conductivity_W_per_m_K": 12, "conductivity_by_axis_W_per_m_K": {"a": 11, "b": 12, "c": 12}, "isotopically_pure_conductivity_W_per_m_K": 12, "conductivity_in_100_nm_grains_W_per_m_K": 8.3, "conductivity_by_axis_within_one_100_nm_grain_W_per_m_K": {"a": 7.9, "b": 8.4, "c": 8.7}, "frequency_below_which_heat_is_carried_in_100_nm_grains_cm-1": {"50%": 123, "90%": 236}, "percent_of_heat_by_the_lowest_three_branches_in_100_nm_grains": 67, "lattice_thermal_diffusivity_mm2_per_s": 4.3, "isochoric_heat_capacity_MJ_per_m3_K": 2.67, "heat_carriers": {"median_free_path_nm": 31, "median_speed_km_per_s": 3.7, "median_lifetime_ps": 8.0, "percent_of_heat_capacity_that_carries_half_the_heat": 2.3}, "frequency_below_which_heat_is_carried_cm-1": {"50%": 110, "90%": 217}, "percent_of_heat_by_frequency_cm-1": {"0 to 50": 13, "50 to 100": 30, "100 to 150": 34, "150 to 200": 11, "200 to 250": 6, "250 to 300": 3, "over 300": 2}, "percent_of_heat_by_branch": {"1": 29, "2": 20, "3": 25, "4": 5, "5": 4, "6": 2, "7 to 36": 15}, "modes_that_carry_the_most_heat": [{"branch": 1, "at": "q = (0, 0, 1/9)", "equivalent_wavevectors": 2, "frequency_cm-1": 26, "speed_km_per_s": 3.9, "lifetime_ps": 92, "percent_of_heat": 1.4}, {"branch": 1, "at": "q = (0, 1/9, 0)", "equivalent_wavevectors": 2, "frequency_cm-1": 26, "speed_km_per_s": 3.8, "lifetime_ps": 78, "percent_of_heat": 1.2}, {"branch": 3, "at": "q = (1/9, 0, −1/9)", "equivalent_wavevectors": 2, "frequency_cm-1": 54, "speed_km_per_s": 6.5, "lifetime_ps": 27, "percent_of_heat": 1.2}, {"branch": 3, "at": "q = (1/9, 1/9, 0)", "equivalent_wavevectors": 4, "frequency_cm-1": 64, "speed_km_per_s": 6.6, "lifetime_ps": 15, "percent_of_heat": 1.2}, {"branch": 3, "at": "q = (0, 1/9, 1/9)", "equivalent_wavevectors": 4, "frequency_cm-1": 64, "speed_km_per_s": 6.6, "lifetime_ps": 15, "percent_of_heat": 1.2}, {"branch": 1, "at": "q = (1/9, 0, 0)", "equivalent_wavevectors": 2, "frequency_cm-1": 26, "speed_km_per_s": 3.9, "lifetime_ps": 71, "percent_of_heat": 1.1}, {"branch": 3, "at": "q = (0, 1/9, 0)", "equivalent_wavevectors": 2, "frequency_cm-1": 50, "speed_km_per_s": 7.4, "lifetime_ps": 19, "percent_of_heat": 1.1}, {"branch": 3, "at": "q = (1/9, 1/9, −1/9)", "equivalent_wavevectors": 4, "frequency_cm-1": 71, "speed_km_per_s": 6.6, "lifetime_ps": 12, "percent_of_heat": 0.9}], "heat_capacity_weighted_anharmonic_linewidth_percent_of_frequency": 0.55, "cubic_forces_at_classical_thermal_displacements_percent_of_harmonic": 15, "four_phonon_percent_of_heat_carrying_phonons_scattering": 6, "tunnelling_percent_of_conductivity": 2}, "ground_state": {"method": "r²SCAN", "program": "dft", "energy_above_hull_meV_per_atom": 27, "magnetic_order": "none"}, "notes_on_the_results": {"notes": ["The conductivity would be 9% higher without four-phonon scattering, and 1% lower in the relaxation-time approximation.", "Our own correction for the longest sound waves, which phono3py's mesh samples poorly, gives 8% of the conductivity.", "By the fitted force constants, the lowest optical mode at Γ is 153 cm⁻¹, moving the atoms mostly along c, with 76% of its kinetic energy on Se and 16% on Fe; and the lowest mode of the waves that double the cell, at q = (1/2, 0, 0), is 107 cm⁻¹, moving the atoms mostly along c, with 69% of its kinetic energy on Se and 22% on Fe. A mode can be low because its atoms are heavy, so these shares needn't show which atom is held most loosely.", "A separate calculation of its harmonic spectrum, by frozen waves, found no imaginary mode at its own wavevectors.", "The remaining notes are on the crystal's structure and ground state.", "At its size, the gap in r²SCAN is typically 20 to 40% too narrow, by our tests, and can be under half the real one."]}, "run_times": {"this_property": ["Drawing of randomly displaced supercells: 2 s on 4 vCPUs (AMD EPYC).", "r²SCAN single point, 94 runs: from 9 s (60 atoms, 6 k-points) to 71 s (60 atoms, 16 k-points) on 16 vCPUs, summing to 33 min.", "r²SCAN single point, 28 runs (36 atoms): from 24 s (2×2×2 k-mesh) to 44 s (12 k-points) on 4 vCPUs (Intel Xeon), summing to 16 min.", "r²SCAN DFPT permittivity and Born charges with their ground state (12 atoms, 150 k-points, further k-points of its own for the field's response): 55 s on 16 vCPUs (Intel Xeon).", "phono3py and FourPhonon, phonon Boltzmann transport with three-phonon scattering and randomly sampled four-phonon processes, after a fit of force constants to given forces (12 atoms, 729 three-phonon q-points): 6.8 min on 16 vCPUs (AMD EPYC).", "Together these used 12 vCPU-hours."]}}